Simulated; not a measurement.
{"material": "rock-salt MgO with 4 Cd for Mg in 16 formula units, with its cations in a quasi-random order, stress-free", "wanted": "its permittivity, soft modes and gap, as a capacitor's dielectric", "series": ["rock-salt MgO with 4 M for Mg in 16 formula units, with its cations in a quasi-random order, stress-free: M changes", "rock-salt MgO with n times 1 Cd for Mg, with its cations in a quasi-random order, stress-free: the share changes"], "method": "Plane-wave PAW DFT in VASP 6.6.1 (a patched build, r10), at 0 K and without spin, in a neutral periodic cell, Mg₁₂Cd₄O₁₆. It has a cutoff of 600 eV, mostly the GW potentials, a correction for Pulay stress, and 16 k-points, moved a quarter of a step off Γ. Its cations' order is the one in that cell whose pair correlations are nearest to a random alloy's. The learned potential PET-MAD searched for distortions from 34 shaken starts, and PBEsol relaxed its lowest minimum. As the cell repeats, its added Cd atoms form endless rows of sites under 4 Å apart. Each functional relaxed the atoms and the lattice itself, and went on downhill wherever a vibration at Γ was unstable, alone or with a strain, whose stiffness was taken from the learned potential. So only distortions with this cell's period were tried. Force constants are by central differences: along all 93 directions in PBEsol, and along the soft and polar ones (11 in r²SCAN+rVV10 and 14 in the LDA) in the others, with PBEsol's between the rest. Optical permittivities and Born charges are by perturbation theory, which VASP doesn't have for meta-GGAs. So each permittivity that is labelled r²SCAN+rVV10 has that functional's structure and forces, but PBEsol's optical part and Born charges on that structure. For fields of 1 MV/cm, the atoms are relaxed at fixed strain under the field's forces on their zero-field Born charges, with the symmetry that the field leaves. Gaps are on a finer mesh through Γ. A hybrid's is for the r²SCAN+rVV10 structure, as PBEsol's gap there plus the hybrid's change from it on a coarse mesh. The dielectric-dependent hybrid is PBE0 with its share of exact exchange set to 1 over PBEsol's mean optical permittivity there.", "definitions": "Permittivities are relative and at fixed strain, for one domain with classical ions at 0 K, and have no part from moving walls, hopping defects or carriers. a, b and c are the conventional axes of the ideal rock-salt structure, as this cell deforms them. Where it shears them, values along a, b and c are along the three perpendicular directions that lie nearest to them. A mean is a third of the trace. A numerical range is for every force constant being 0.1 eV/Å² stiffer or softer, and a permittivity is given as over a value where a direction that carries a dipole is too flat to resolve. The permittivity between two fields is the change in electric displacement over the change in field, each applied to the relaxed cell. An axis's soft mode is the lowest transverse vibration that gives at least a tenth of the ions' permittivity along it, or else the one that gives most. Where several give about a tenth, a slight change in the forces can change which that is. A negative frequency is an imaginary one. A polar distortion is one that allows a polarisation which the ions on their ideal sites wouldn't, and may be only a dopant's off-centring. Shifts are from the nearest ideal sites, less the anions' mean shift. Their polarisation has no part from the electrons, and includes that of the atoms that move around a dopant or vacancy, which isn't ferroelectricity. Space groups hold within 0.012 Å, and coordinations are Hoppe's effective ones. A cell's framework is the bonds of the cations on Mg's sites, up to 1.3 times each one's mean length. The cell counts as its phase while it keeps most of the ideal framework's bonds, gains few others, and keeps roughly its shape, so it may be tilted, distorted, or rebuilt around a dopant.", "known_errors": ["Against measurements, where the first method is judged by marks that were set beforehand. In these checks alone, a cell with any polar distortion counts as having a 1/ε of 0, since none of the measured crystals is ferroelectric.", "1/ε of rock-salt oxides at room temperature, in r²SCAN+rVV10, PBEsol and the LDA: 4 values are off by a mean 20%, 32% and 29%, or with signs −18%, −32% and −27% (mark 20%). That passes.", "1/ε between undoped oxides or their axes, in r²SCAN+rVV10, PBEsol and the LDA: 20 changes are off by 23%, 24% and 26% of their mean size (mark 50%); the sign is right in 20, 20 and 20 of 20 (mark 80%). That passes. Scored again afterwards, with each polar cell's own permittivity: 20 changes are off by 24%, 26% and 26% of their mean size; the sign is right in 20, 19 and 20 of 20.", "1/ε with doping or alloying, in rutile, perovskites and MgO, where Al in rutile has only a sign, in r²SCAN+rVV10, PBEsol and the LDA: 7 changes are off by 132%, 122% and 136% of their mean size (mark 50%); the sign is right in 8, 5 and 7 of 10 (mark 80%). That misses. Scored again afterwards, with each polar cell's own permittivity: 7 changes are off by 62%, 72% and 63% of their mean size; the sign is right in 8, 6 and 7 of 10.", "The permittivity in a field has no check against measurements for such oxides.", "Undoped oxides' soft modes at room temperature, in r²SCAN+rVV10, PBEsol and the LDA: 11 values are off by a mean 17%, 27% and 15%, or with signs −14%, −27% and −9% (mark 15%). That misses.", "Undoped oxides' lattice constants at room temperature, in r²SCAN+rVV10, PBEsol and the LDA: 12 values are off by a mean 0.2%, 0.3% and 1.2%, or with signs −0.2%, −0.3% and −1.2% (mark 0.5%). That passes.", "Undoped oxides' optical permittivity, which for the first method is PBEsol's on its structure, in r²SCAN+rVV10, PBEsol and the LDA: 7 values are off by a mean 15%, 16% and 15%, or with signs 15%, 16% and 15% (mark 10%). That misses.", "Undoped oxides' gaps, mostly optical ones, in HSE06, the dielectric-dependent hybrid, r²SCAN+rVV10, PBEsol and the LDA: 18 values are off by a mean 8%, 6%, 29%, 42% and 40%, or with signs −2.6%, 3.0%, −29%, −42% and −40% (mark 10%); 11 changes are off by 38%, 20%, 38%, 48% and 43% of their mean size (mark 50%); the sign is right in 10, 11, 10, 9 and 10 of 11 (mark 80%). That passes.", "Measured films of about Mg₁₃Be₃O₁₆ have a permittivity of 18 (Lee and others), nearly twice MgO's, which this method misses: r²SCAN+rVV10 gives about 9.6, against MgO's 9.5.", "A finer k-mesh moved a soft mode's force constant by up to 0.1 eV/Å² in rutile, anatase and SrTiO₃, which is about 3% of a permittivity of 100, and 30% of one of 1,000. Equivalent axes can differ by as much. Four cases were repeated whole on finer meshes, which moved their gaps by under 1%.", "In the first 63 repeats in Quantum ESPRESSO, with other potentials, PBEsol's 1/ε differed by a median 3%. Soft crystals differed more: KTaO₃'s permittivity was about 330 here and 2,500 there, and BaO's 109 and 75.", "A doped cell is one arrangement, and not an average over them. So the arrangement, and the cell's shape, can decide the sign of a change, and of a trend with the share.", "The learned potential slightly favours polar forms. Of the first 135 cells that were searched again from another seed, two ended lower, by 1 and 4 meV per formula unit. "], "static_permittivity_along_a_b_c": {"r²SCAN+rVV10": [14.0, 14.8, 15.0], "PBEsol": [14.9, 15.6, 15.8], "LDA": [13.9, 14.5, 14.6]}, "mean_static_permittivity": {"r²SCAN+rVV10": 14.6, "PBEsol": 15.5, "LDA": 14.3}, "principal_static_permittivities": {"r²SCAN+rVV10": [13.5, 14.8, 15.4], "PBEsol": [14.5, 15.6, 16.3], "LDA": [13.4, 14.5, 15.1]}, "optical_permittivity_along_a_b_c": {"PBEsol on the r²SCAN+rVV10 structure": [3.84, 3.85, 3.95], "PBEsol": [3.86, 3.86, 3.97], "LDA": [3.76, 3.77, 3.87]}, "along c (the most polarisable axis in PBEsol)": {"static_permittivity's_numerical_range": {"r²SCAN+rVV10": [14.8, 15.2], "PBEsol": [15.6, 16.1], "LDA": [14.4, 14.8]}, "permittivity_between_fields_of_±1_MV_per_cm": {"r²SCAN+rVV10": 15.0, "PBEsol": 15.8, "LDA": 14.6}, "polarisation_gained_in_each_field_uC_per_cm2": {"r²SCAN+rVV10": [1.24, 1.24], "PBEsol": [1.31, 1.31], "LDA": [1.21, 1.21]}, "energy_stored_in_each_field_J_per_cm3": {"r²SCAN+rVV10": [0.62, 0.62], "PBEsol": [0.66, 0.66], "LDA": [0.6, 0.6]}}, "soft_mode_along_a_b_c_per_cm": {"r²SCAN+rVV10": [466, 160, 271], "PBEsol": [284, 263, 261], "LDA": [319, 157, 273]}, "its_share_of_the_ions'_permittivity": {"r²SCAN+rVV10": [0.09, 0.12, 0.22], "PBEsol": [0.09, 0.1, 0.21], "LDA": [0.1, 0.1, 0.14]}, "the_cell's_lowest_and_highest_optical_vibration_per_cm": {"PBEsol": [118, 592]}, "gap_eV": {"r²SCAN+rVV10": 2.61, "PBEsol": 1.9, "LDA": 2.06, "HSE06": 3.57, "dielectric-dependent hybrid": 4.38}, "dielectric-dependent_hybrid's_share_of_exact_exchange": 0.258, "space_group": {"r²SCAN+rVV10": "P1, barely polar", "PBEsol": "P1, barely polar", "LDA": "P1, barely polar"}, "a_b_c_A": {"r²SCAN+rVV10": [4.34, 4.34, 4.35], "PBEsol": [4.356, 4.355, 4.364], "LDA": [4.307, 4.307, 4.315]}, "angles_deg": {"r²SCAN+rVV10": [89.8, 90.0, 90.4], "PBEsol": [89.8, 90.0, 90.4], "LDA": [89.8, 90.0, 90.4]}, "volume_per_formula_unit_A3": {"r²SCAN+rVV10": 20.48, "PBEsol": 20.7, "LDA": 20.01}, "mean_polar_shift_of_Mg_along_a_b_c_A": {"r²SCAN+rVV10": [0.001, 0.0, 0.0], "PBEsol": [0.001, 0.0, 0.0], "LDA": [0.001, 0.0, 0.0]}, "polarisation_of_the_ions'_shifts_by_formal_charges_uC_per_cm2": {"r²SCAN+rVV10": 0.1, "PBEsol": 0.0, "LDA": 0.0}, "what_explains_them_in_r²SCAN+rVV10": {"by_element": {"Cd": {"mean_bond_A": 2.267, "shortest_bond_A": 2.169, "coordination": 5.9, "largest_shift_A": 0.02, "mean_PBEsol_born_charge_along_a_b_c_e": [2.18, 2.17, 2.26]}, "Mg": {"mean_bond_A": 2.133, "shortest_bond_A": 2.032, "coordination": 5.9, "largest_shift_A": 0.09, "mean_PBEsol_born_charge_along_a_b_c_e": [2.08, 2.08, 2.05]}, "O": {"largest_shift_A": 0.23, "mean_PBEsol_born_charge_along_a_b_c_e": [-2.1, -2.1, -2.1]}}, "framework's_bonds": {"ideal": 96, "lost": 0, "new": 0}, "valence_edge": {"over_the_mean_potential_at_the_oxygen_cores_eV": 122.42, "elements'_shares": {"O": 0.73, "Cd": 0.26}}, "conduction_edge": {"over_the_mean_potential_at_the_oxygen_cores_eV": 125.03, "elements'_shares": {"O": 0.47, "Cd": 0.36, "Mg": 0.18}}}, "changes": {"from": "rock-salt MgO, stress-free", "1000 over the mean static permittivity": {"r²SCAN+rVV10": -37.1, "PBEsol": -34.4, "LDA": -36.6, "methods_agree_on_the_sign": "yes"}, "the permittivity between fields of ±1 MV/cm along the most polarisable axis": {"r²SCAN+rVV10": 5.53, "PBEsol": 5.7, "LDA": 5.2, "methods_agree_on_the_sign": "yes"}, "the gap, in eV": {"r²SCAN+rVV10": -3.14, "PBEsol": -2.75, "LDA": -2.98, "HSE06": -3.09, "dielectric-dependent hybrid": -3.73, "methods_agree_on_the_sign": "yes"}}, "r²SCAN+rVV10_structure": {"cell_A": [[4.322, 4.332, 4.356], [4.326, 4.316, -4.343], [-4.354, 4.348, -4.34]], "fractional_positions": {"Cd": "0.2507 0.0001 0.7495; 0.9997 0.9993 0.0024; 0.9997 0.7491 0.7490; 0.7491 0.5009 0.7497", "Mg": "0.0004 0.2521 0.2528; 0.2615 0.2472 0.0083; 0.0005 0.5016 0.4934; 0.4952 0.2519 0.7473; 0.2541 0.4941 0.2558; 0.2501 0.7470 0.4970; 0.4954 0.0076 0.4932; 0.7463 0.0022 0.2480; 0.7385 0.2588 0.4860; 0.5044 0.7476 0.2526; 0.5044 0.4932 0.0067; 0.7497 0.7477 0.0084", "O": "0.9854 0.0134 0.4721; 0.9993 0.2661 0.7335; 0.0148 0.4865 0.0278; 0.5121 0.9995 0.0125; 0.2627 0.9992 0.2621; 0.4878 0.5002 0.4880; 0.0004 0.7382 0.2617; 0.2628 0.4880 0.7506; 0.2491 0.2620 0.4879; 0.5001 0.2495 0.2504; 0.7224 0.0142 0.7359; 0.4999 0.7485 0.7517; 0.2792 0.7198 0.0301; 0.7504 0.5000 0.2500; 0.7369 0.2498 0.0124; 0.7369 0.7647 0.4732"}}, "run_times": ["a search with the learned potential PET-MAD (32 atoms): 66 s on 16 vCPUs (Intel Xeon).", "PBEsol relaxation in VASP, 2 runs (32 atoms): 92 to 115 s each on 32 vCPUs (AMD EPYC).", "PBEsol forces on displaced atoms in VASP, 14 runs (32 atoms): 534 to 880 s each on 32 vCPUs (AMD EPYC, Intel Xeon).", "r²SCAN+rVV10 relaxation in VASP (32 atoms): 667 s on 32 vCPUs (AMD EPYC).", "PBEsol permittivity and Born charges by perturbation theory in VASP, 2 runs (32 atoms): 477 to 494 s each on 32 vCPUs (AMD EPYC).", "r²SCAN+rVV10 forces on displaced atoms in VASP, 7 runs (32 atoms): 409 to 644 s each on 32 vCPUs (AMD EPYC, Intel Xeon).", "r²SCAN+rVV10 relaxation under constant forces in VASP, 2 runs (32 atoms): 455 to 553 s each on 32 vCPUs (Intel Xeon).", "r²SCAN+rVV10 levels on a fine mesh in VASP (32 atoms): 266 s on 32 vCPUs (AMD EPYC).", "PBEsol relaxation under constant forces in VASP, 2 runs (32 atoms): 109 to 129 s each on 32 vCPUs (AMD EPYC, Intel Xeon).", "PBEsol levels on a fine mesh in VASP, 2 runs (32 atoms): 146 to 148 s each on 32 vCPUs (AMD EPYC).", "LDA relaxation in VASP (32 atoms): 128 s on 32 vCPUs (AMD EPYC).", "LDA forces on displaced atoms in VASP, 4 runs (32 atoms): 153 to 595 s each on 32 vCPUs (AMD EPYC, Intel Xeon).", "LDA permittivity and Born charges by perturbation theory in VASP (32 atoms): 534 s on 32 vCPUs (AMD EPYC).", "LDA relaxation under constant forces in VASP, 2 runs (32 atoms): 105 to 113 s each on 32 vCPUs (AMD EPYC).", "LDA levels on a fine mesh in VASP (32 atoms): 157 s on 32 vCPUs (AMD EPYC).", "HSE06 single point in VASP (32 atoms): 1,205 s on 32 vCPUs (AMD EPYC).", "dielectric-dependent hybrid single point in VASP (32 atoms): 664 s on 32 vCPUs (Intel Xeon)."]}